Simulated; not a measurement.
{"formula": "Y2Pt4GaAl", "space_group": "P-3m1", "property": "relaxed structure and formation energy", "method": {"name": "r²SCAN", "program": "our DFT code", "known_error": "On alloys and other crystals with few anions or none in our tests, it missed measured formation enthalpies by 0.05 eV per atom and volumes by 1.5% on average. Its competing phases and elements may have used any of our builds. Put on one zero, their energies agreed within 0.13 meV per atom in nine of ten, but about one magnetic run in fifty ended in another state."}, "notes": ["A learned potential took the relaxation's first steps, and DFT finished it. No distortion of lower symmetry was looked for, except any that an order of spins or orbitals brings, so the crystal may be unstable against one.", "The values with spin–orbit coupling rest on a further run, with no atom moved. All the others leave it out. In our tests on six compounds, our DFT code and VASP differed by 0.01 eV per atom on average in the coupling's effect on the formation energy.", "The hull is built from a list of measured and predicted phases of these elements, in the same method. Most of those were relaxed by a learned potential and then loosely by DFT, which in a few left the potential's cell as it was.", "In our tests the cohesive energies of 22 transition metals missed by 0.4 eV per atom on average, and a compound carries its elements' errors in proportion.", "The states at the Fermi level are averaged over about 0.1 eV.", "A label such as Pt1 counts that element's sites, in the structure's order.", "The formation energy is relative to hcp Y (ferromagnetic in r²SCAN, unlike the real metal; the moments lower that metal by about 40 meV per Y atom), fcc Pt, α-Ga and fcc Al.", "Our list of phases has no other structure of this formula, so none was compared."], "values": {"formation_energy_eV_per_atom": -1.199, "energy_above_hull_meV_per_atom": 30, "cohesive_energy_eV_per_atom": 5.87, "band_gap_eV": 0.0, "states_at_fermi_level_per_eV_per_atom": 0.48, "unenhanced_sommerfeld_coefficient_mJ_per_K2_per_mol_of_atoms": 1.13, "density_g_per_cm3": 11.75, "volume_Å3_per_atom": 18.64, "magnetic_order": "none", "formation_energy_with_spin_orbit_eV_per_atom": -1.169, "band_gap_with_spin_orbit_eV": 0.0, "states_at_fermi_level_with_spin_orbit_per_eV_per_atom": 0.5, "dimensions_of_bonding": 3, "is_polar": false, "nearest_neighbours_Å": {"Pt–Al": 2.61, "Pt–Ga": 2.61, "Y–Pt": 2.93}, "neighbours": {"Y": "8 Pt at 2.93 to 3.06 Å, 3 Ga at 3.39 Å and 3 Al at 3.40 Å", "Pt1": "3 Al at 2.61 Å, 4 Pt (3 at 2.92 and 1 at 3.08 Å) and 4 Y (3 at 2.94 and 1 at 3.06 Å)", "Pt2": "3 Ga at 2.61 Å, 4 Y (3 at 2.93 and 1 at 3.05 Å) and 4 Pt (3 at 2.93 and 1 at 3.08 Å)", "Ga": "6 Pt at 2.61 Å and 6 Y at 3.39 Å", "Al": "6 Pt at 2.61 Å and 6 Y at 3.40 Å [distorted icosahedron]"}, "lowest_mixture_of_other_formulas": [{"formula": "Y6Pt13Al4", "space_group": "Im-3m", "share_of_atoms": 0.559, "formation_energy_eV_per_atom": -1.282}, {"formula": "Y4Pt7Ga6", "space_group": "Im-3m", "share_of_atoms": 0.295, "formation_energy_eV_per_atom": -1.127, "structure_is_from": "our own calculations"}, {"formula": "YPt3Al2", "space_group": "P6_3/mmc", "share_of_atoms": 0.083, "formation_energy_eV_per_atom": -1.257, "structure_is_from": "OQMD"}, {"formula": "YPtGa", "space_group": "Pnma", "share_of_atoms": 0.062, "formation_energy_eV_per_atom": -1.203, "structure_is_from": "the Materials Project"}], "energy_above_that_mixture_meV_per_atom": 30}, "structure": {"cell": {"a": 4.329, "c": 9.188}, "sites": [["Y", "2d", "1/3", "2/3", 0.2492], ["Pt", "2d", "1/3", "2/3", 0.5818], ["Pt", "2d", "1/3", "2/3", 0.9168], ["Ga", "1a", 0, 0, 0], ["Al", "1b", 0, 0, 0.5]], "relaxed_in": "r²SCAN", "before_relaxation": {"source": "a calculated one from the Open Quantum Materials Database", "space_group": "P-3m1", "cell": {"a": 4.366, "c": 9.211}, "sites": [["Y", "2d", "1/3", "2/3", 0.249], ["Pt", "2d", "1/3", "2/3", 0.5827], ["Pt", "2d", "1/3", "2/3", 0.915], ["Ga", "1a", 0, 0, 0], ["Al", "1b", 0, 0, 0.5]]}}, "notes_on_the_results": {"notes": ["No lower state came from starting with parallel or opposed spins."]}, "run_times": {"relaxation_and_ground_state": ["The learned potential PET-MAD, first guess at the structure, which DFT may not use (8 atoms): 15 s on 4 vCPUs (AMD EPYC).", "Our DFT code, r²SCAN single point, 10 runs: from 7 s (8 atoms, 243 k-points, light settings) to 29 s (16 atoms, 128 k-points, spin-polarised, light settings) on 4 vCPUs (AMD EPYC), summing to 2.4 min.", "Our DFT code, r²SCAN single point, 2 runs (16 atoms, 128 k-points, spin-polarised, light settings): 14 to 16 s each on 16 vCPUs (AMD EPYC).", "Our DFT code, r²SCAN relaxation (8 atoms, 300 k-points, 5 steps): 11 s on 16 vCPUs (AMD EPYC).", "Our DFT code, r²SCAN single point with band energies (8 atoms, 405 k-points, bands at 191 k-points): 12 s on 16 vCPUs (AMD EPYC).", "Our DFT code, r²SCAN single point with density of states (8 atoms, 196 k-points, 1,568-point k-mesh for the density of states): 16 s on 4 vCPUs (AMD EPYC).", "Our DFT code, r²SCAN+SOC single point with density of states (8 atoms, 196 k-points, 1,568-point k-mesh for the density of states): 17 s on 16 vCPUs (AMD EPYC).", "Together these used 30 vCPU-minutes."]}}